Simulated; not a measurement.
{"formula": "Cu3TiSe4", "space_group": "P-43m", "property": "optical response and colour of a metal", "method": {"name": "r²SCAN", "program": "dft", "known_error": "In our tests on 21 metals, its reflectance near 633 nm missed the measured one by 4 percentage points in the median, but by 19 to 28 in copper, TiN and AuAl₂, and in an earlier test by 38 in VN."}, "notes": ["The spectrum is that of independent particles, without local fields or spin–orbit coupling. The free electrons' damping isn't calculated, but taken as 0.1 eV. The transitions between bands are smeared by 0.1 eV, and their lifetimes, which would smooth peaks and dips, are left out.", "A reflectance is a flat surface's at normal incidence, and the colour is that of its mirror reflection in daylight. They and ε are means over polarisations. The film is free-standing and has that mean ε, and the sunlight is AM1.5G. The sphere is far smaller than the wavelength, and a value for a range is a mean over photon energy. The dip is the lowest clear local minimum from 390 to 750 nm, and its place is only rough.", "r²SCAN puts the filled d bands of Cu too high, so any transitions from them begin too low, in a true metal by some tenths of an eV.", "The lowest plasmon is taken as the first energy at which ε₁ rises through zero with an ε₂ under 2, or under 5 if that zero is sharp. The strongest peak of energy loss can lie far higher."], "values": {"unscreened_plasma_energy_of_free_electrons_eV": 2.16, "lowest_plasmon_eV": 0.86, "interband_onset_eV": null, "width_of_clear_window_above_plasmon_eV": 0.0, "reflectance_percent": {"450 nm": 32, "550 nm": 25, "633 nm": 22, "650 nm": 21}, "permittivity_at_633_nm": {"ε1": 7.8, "ε2": 0.68}, "dip_in_reflectance": {"wavelength_nm": 390, "reflectance_percent": 24}, "interband_ε2": {"0.5 eV": 8.7, "0.75 eV": 2.3, "1 eV": 3.9, "1.25 eV": 3.3, "1.5 eV": 0.62, "2 eV": 0.92, "3 eV": 6.9, "5 eV": 3.1}, "colour_CIELAB": {"L*": 58, "a*": -3, "b*": -9, "C*": 9}, "sunlight_absorbed_by_an_opaque_piece_percent": 74, "daylight_through_a_10_nm_film_percent": 69, "absorption_of_a_small_sphere_in_water_um2_per_um3": {"400 to 700 nm": 7.1, "700 to 1350 nm": 6.3}, "mean_interband_ε2_from_800_to_2500_nm": 3.2}, "structure": {"cell": {"a": 5.629}, "sites": [["Cu", "3c", 0, 0.5, 0.5], ["Ti", "1b", 0.5, 0.5, 0.5], ["Se", "4e", 0.2525, 0.2525, 0.2525]], "relaxed_in": "r²SCAN", "starting_structure": "a calculated one, made by putting other elements into a structure from the Materials Project or the Crystallography Open Database and relaxing it with the learned potential PET-OMat"}, "ground_state": {"method": "r²SCAN", "program": "dft", "energy_above_hull_meV_per_atom": 0, "magnetic_order": "none"}, "notes_on_the_results": {"notes": ["With the transitions between bands, the lowest plasmon lies at 0.86 eV, where the mean ε₁ rises through zero and ε₂, with the free electrons' part, is 2.5. With such a loss a zero counts only if its width is under a fifth of its energy, and this one's width is 0.15 eV, which depends on the assumed damping.", "Up to 8 eV, the mean ε₂ of the transitions between bands has local peaks of 4.4 at 1.1 eV, 7.6 at 2.8 eV, 10 at 3.6 eV and 7.9 at 5.9 eV. It is already over 1 at 0.3 eV, the lowest energy that is looked at, so no onset is given. But it falls under 1 higher up. Counting only energies below 5 eV, it stays there longest from 1.47 eV, and that stretch ends at 2.01 eV. It is over 1 at the plasmon, so no clear window, in which it would stay under 1, opens there.", "Between 0.5 and 5 eV, a small sphere of it in water absorbs with its most prominent peak at 0.78 eV, where its cross-section for each volume is 26 μm² per μm³ and ε is −2.8 + 3.0i. The sphere's plasmon needs ε₁ near −3.5 and a small ε₂."]}, "run_times": {"this_property": ["r²SCAN single point with independent-particle optics (8 atoms, 500 k-points, 56 empty bands, k·p interpolation between the k-points): 7.5 min on 4 vCPUs (AMD EPYC)."]}}